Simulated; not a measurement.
{"material": "perovskite BaTiO₃ with 1 Nd for Ba and 1 Al for Ti in 8 formula units, with its cations in a quasi-random order, stress-free", "wanted": "its permittivity, soft modes and gap, as a capacitor's dielectric", "series": ["perovskite ATiO₃ with 1 Nd for A and 1 Al for Ti in 8 formula units, with its cations in a quasi-random order, stress-free: A changes", "perovskite BaTiO₃ with 1 M for Ba and 1 Al for Ti in 8 formula units, with its cations in a quasi-random order, stress-free: M changes", "perovskite BaTiO₃ with n times 1 Nd for Ba and 1 Al for Ti, with its cations in a quasi-random order, stress-free: the share changes"], "method": "Plane-wave PAW DFT in VASP 6.6.1 (a patched build, r10), at 0 K and without spin, in a neutral periodic cell, Ba₇NdTi₇AlO₂₄. It has a cutoff of 600 eV, mostly the GW potentials, a correction for Pulay stress, and 8 k-points, moved a quarter of a step off Γ. The 4f shell of Nd is held in the core. Its cations' order is the one in that cell whose pair correlations are nearest to a random alloy's. The learned potential PET-MAD searched for distortions from 34 shaken starts, and PBEsol relaxed its lowest 3 minima and went on from the lowest. Each functional relaxed the atoms and the lattice itself, and went on downhill wherever a vibration at Γ was unstable, alone or with a strain, whose stiffness was taken from the learned potential. So only distortions with this cell's period were tried. Force constants are by central differences: along all 117 directions in PBEsol, and along the soft and polar ones (12 in r²SCAN+rVV10 and 16 in the LDA) in the others, with PBEsol's between the rest. Optical permittivities and Born charges are by perturbation theory, which VASP doesn't have for meta-GGAs. So each permittivity that is labelled r²SCAN+rVV10 has that functional's structure and forces, but PBEsol's optical part and Born charges on that structure. For fields of 1 MV/cm, the atoms are relaxed at fixed strain under the field's forces on their zero-field Born charges, with the symmetry that the field leaves. Gaps are on a finer mesh through Γ. A hybrid's is for the r²SCAN+rVV10 structure, as PBEsol's gap there plus the hybrid's change from it on a coarse mesh. The dielectric-dependent hybrid is PBE0 with its share of exact exchange set to 1 over PBEsol's mean optical permittivity there.", "definitions": "Permittivities are relative and at fixed strain, for one domain with classical ions at 0 K, and have no part from moving walls, hopping defects or carriers. a, b and c are the conventional axes of the ideal perovskite structure, as this cell deforms them. Where it shears them, values along a, b and c are along the three perpendicular directions that lie nearest to them. A mean is a third of the trace. A numerical range is for every force constant being 0.1 eV/Å² stiffer or softer, and a permittivity is given as over a value where a direction that carries a dipole is too flat to resolve. The permittivity between two fields is the change in electric displacement over the change in field, each applied to the relaxed cell. An axis's soft mode is the lowest transverse vibration that gives at least a tenth of the ions' permittivity along it, or else the one that gives most. Where several give about a tenth, a slight change in the forces can change which that is. A negative frequency is an imaginary one. A polar distortion is one that allows a polarisation which the ions on their ideal sites wouldn't, and may be only a dopant's off-centring. Shifts are from the nearest ideal sites, less the anions' mean shift. Their polarisation has no part from the electrons, and includes that of the atoms that move around a dopant or vacancy, which isn't ferroelectricity. Space groups hold within 0.012 Å, and coordinations are Hoppe's effective ones. A cell's framework is the bonds of the cations on Ti's sites, up to 1.3 times each one's mean length. The cell counts as its phase while it keeps most of the ideal framework's bonds, gains few others, and keeps roughly its shape, so it may be tilted, distorted, or rebuilt around a dopant.", "known_errors": ["Against measurements, where the first method is judged by marks that were set beforehand. In these checks alone, a cell with any polar distortion counts as having a 1/ε of 0, since none of the measured crystals is ferroelectric.", "1/ε of titanates and KTaO₃ at room temperature, in r²SCAN+rVV10, PBEsol and the LDA: 5 values are off by a mean 46%, 61% and 32%, or with signs −43%, −61% and −12% (mark 20%). That misses. Scored again afterwards, with each polar cell's own permittivity: 5 values are off by a mean 36%, 42% and 32%, or with signs −33%, −41% and −12%.", "1/ε of rutile, titanates and BaZrO₃ under 50 K, in r²SCAN+rVV10, PBEsol and the LDA: 6 values are off by a mean 32%, 49% and 31%, or with signs −27%, −49% and −2.7% (mark 20%). That misses.", "1/ε between undoped oxides or their axes, in r²SCAN+rVV10, PBEsol and the LDA: 20 changes are off by 23%, 24% and 26% of their mean size (mark 50%); the sign is right in 20, 20 and 20 of 20 (mark 80%). That passes. Scored again afterwards, with each polar cell's own permittivity: 20 changes are off by 24%, 26% and 26% of their mean size; the sign is right in 20, 19 and 20 of 20.", "1/ε with doping or alloying, in rutile, perovskites and MgO, where Al in rutile has only a sign, in r²SCAN+rVV10, PBEsol and the LDA: 7 changes are off by 132%, 122% and 136% of their mean size (mark 50%); the sign is right in 8, 5 and 7 of 10 (mark 80%). That misses. Scored again afterwards, with each polar cell's own permittivity: 7 changes are off by 62%, 72% and 63% of their mean size; the sign is right in 8, 6 and 7 of 10.", "Whether a crystal, alloy or strained film is ferroelectric when cold, in r²SCAN+rVV10, PBEsol and the LDA: it's right in 17, 15 and 17 of 19 (mark 80%). That passes.", "SrTiO₃'s permittivity between ±1 MV/cm at room temperature, from a fit that is probably extrapolated, and which of two directions in rutile a field lowers more, in r²SCAN+rVV10, PBEsol and the LDA: 1 value is off by 39%, 54% and 17%, or with signs 39%, 54% and 17% (mark 30%); the sign is right in 1, 1 and 1 of 1 (mark 100%). That misses.", "Undoped oxides' soft modes at room temperature, in r²SCAN+rVV10, PBEsol and the LDA: 11 values are off by a mean 17%, 27% and 15%, or with signs −14%, −27% and −9% (mark 15%). That misses.", "Undoped oxides' lattice constants at room temperature, in r²SCAN+rVV10, PBEsol and the LDA: 12 values are off by a mean 0.2%, 0.3% and 1.2%, or with signs −0.2%, −0.3% and −1.2% (mark 0.5%). That passes.", "Undoped oxides' optical permittivity, which for the first method is PBEsol's on its structure, in r²SCAN+rVV10, PBEsol and the LDA: 7 values are off by a mean 15%, 16% and 15%, or with signs 15%, 16% and 15% (mark 10%). That misses.", "Undoped oxides' gaps, mostly optical ones, in HSE06, the dielectric-dependent hybrid, r²SCAN+rVV10, PBEsol and the LDA: 18 values are off by a mean 8%, 6%, 29%, 42% and 40%, or with signs −2.6%, 3.0%, −29%, −42% and −40% (mark 10%); 11 changes are off by 38%, 20%, 38%, 48% and 43% of their mean size (mark 50%); the sign is right in 10, 11, 10, 9 and 10 of 11 (mark 80%). That passes.", "A ferroelectric cell's permittivity is that of one frozen domain. So a dopant or strain that makes it more polar can lower it here, and yet raise it at room temperature, by bringing the Curie point nearer. No such permittivity has a check against measurements.", "A finer k-mesh moved a soft mode's force constant by up to 0.1 eV/Å² in rutile, anatase and SrTiO₃, which is about 3% of a permittivity of 100, and 30% of one of 1,000. Equivalent axes can differ by as much. Four cases were repeated whole on finer meshes, which moved their gaps by under 1%.", "In the first 63 repeats in Quantum ESPRESSO, with other potentials, PBEsol's 1/ε differed by a median 3%. Soft crystals differed more: KTaO₃'s permittivity was about 330 here and 2,500 there, and BaO's 109 and 75.", "A doped cell is one arrangement, and not an average over them. So the arrangement, and the cell's shape, can decide the sign of a change, and of a trend with the share.", "The learned potential slightly favours polar forms. Of the first 135 cells that were searched again from another seed, two ended lower, by 1 and 4 meV per formula unit. "], "doubts": ["Some of these results are doubtful; see the notes after them."], "static_permittivity_along_a_b_c": {"r²SCAN+rVV10": [88.1, 88.1, 88.1], "PBEsol": [101, 101, 101], "LDA": [152, 152, 152]}, "mean_static_permittivity": {"r²SCAN+rVV10": 88.1, "PBEsol": 101, "LDA": 152}, "principal_static_permittivities": {"r²SCAN+rVV10": [50.9, 107, 107], "PBEsol": [55.1, 124, 124], "LDA": [88.0, 183, 183]}, "optical_permittivity_along_a_b_c": {"PBEsol on the r²SCAN+rVV10 structure": [5.99, 5.99, 5.99], "PBEsol": [6.0, 6.0, 6.0], "LDA": [6.16, 6.16, 6.16]}, "along c (the most polarisable axis in PBEsol)": {"static_permittivity's_numerical_range": {"r²SCAN+rVV10": [84.5, 92.1], "PBEsol": [95.7, 107], "LDA": [141, 164]}, "permittivity_between_fields_of_±1_MV_per_cm": {"r²SCAN+rVV10": 221, "PBEsol": 224, "LDA": 193}, "polarisation_gained_in_each_field_uC_per_cm2": {"r²SCAN+rVV10": [32.88, 6.02], "PBEsol": [32.78, 6.65], "LDA": [25.84, 8.21]}, "energy_stored_in_each_field_J_per_cm3": {"r²SCAN+rVV10": [8.46, 2.85], "PBEsol": [8.64, 3.06], "LDA": [8.01, 3.58]}}, "soft_mode_along_a_b_c_per_cm": {"r²SCAN+rVV10": [72, 72, 72], "PBEsol": [63, 63, 63], "LDA": [65, 65, 65]}, "its_share_of_the_ions'_permittivity": {"r²SCAN+rVV10": [0.22, 0.22, 0.22], "PBEsol": [0.28, 0.28, 0.28], "LDA": [0.34, 0.34, 0.34]}, "the_cell's_lowest_and_highest_optical_vibration_per_cm": {"PBEsol": [63, 782]}, "gap_eV": {"r²SCAN+rVV10": 2.52, "PBEsol": 2.15, "LDA": 1.99, "HSE06": 3.64, "dielectric-dependent hybrid": 3.64}, "dielectric-dependent_hybrid's_share_of_exact_exchange": 0.167, "space_group": {"r²SCAN+rVV10": "R3m, whose arrangement is itself polar", "PBEsol": "R3m, whose arrangement is itself polar", "LDA": "R3m, whose arrangement is itself polar"}, "a_b_c_A": {"r²SCAN+rVV10": [3.967, 3.967, 3.967], "PBEsol": [3.956, 3.956, 3.956], "LDA": [3.918, 3.918, 3.918]}, "angles_deg": {"r²SCAN+rVV10": [89.9, 90.1, 90.1], "PBEsol": [89.9, 90.1, 90.1], "LDA": [89.9, 90.1, 90.1]}, "volume_per_formula_unit_A3": {"r²SCAN+rVV10": 62.45, "PBEsol": 61.89, "LDA": 60.13}, "mean_polar_shift_of_Ti_along_a_b_c_A": {"r²SCAN+rVV10": [0.065, -0.065, -0.065], "PBEsol": [0.063, -0.063, -0.063], "LDA": [0.042, -0.042, -0.042]}, "polarisation_of_the_ions'_shifts_by_formal_charges_uC_per_cm2": {"r²SCAN+rVV10": 15.6, "PBEsol": 15.7, "LDA": 11.1}, "mean_angle_at_the_anions_that_join_octahedra_deg": {"r²SCAN+rVV10": 174.1, "PBEsol": 174.1, "LDA": 175.4}, "what_explains_them_in_r²SCAN+rVV10": {"by_element": {"Ba": {"mean_bond_A": 2.814, "shortest_bond_A": 2.751, "coordination": 11.9, "largest_shift_A": 0.07, "mean_PBEsol_born_charge_along_a_b_c_e": [2.81, 2.81, 2.81]}, "Nd": {"mean_bond_A": 2.657, "shortest_bond_A": 2.498, "coordination": 10.3, "largest_shift_A": 0.29, "mean_PBEsol_born_charge_along_a_b_c_e": [4.17, 4.17, 4.17]}, "Ti": {"mean_bond_A": 1.963, "shortest_bond_A": 1.868, "coordination": 5.6, "largest_shift_A": 0.17, "mean_PBEsol_born_charge_along_a_b_c_e": [6.4, 6.4, 6.4]}, "Al": {"mean_bond_A": 1.98, "shortest_bond_A": 1.977, "coordination": 6.0, "largest_shift_A": 0.04, "mean_PBEsol_born_charge_along_a_b_c_e": [4.01, 4.01, 4.01]}, "O": {"largest_shift_A": 0.1, "mean_PBEsol_born_charge_along_a_b_c_e": [-3.03, -3.03, -3.03]}}, "framework's_bonds": {"ideal": 48, "lost": 0, "new": 0}, "valence_edge": {"over_the_mean_potential_at_the_oxygen_cores_eV": 122.14, "elements'_shares": {"O": 0.99}}, "conduction_edge": {"over_the_mean_potential_at_the_oxygen_cores_eV": 124.66, "elements'_shares": {"Ti": 0.9, "O": 0.08}}}, "changes": {"from": "perovskite BaTiO₃, stress-free", "1000 over the mean static permittivity": {"r²SCAN+rVV10": -9.1, "PBEsol": -8.0, "LDA": -4.6, "methods_agree_on_the_sign": "yes"}, "the permittivity between fields of ±1 MV/cm along the most polarisable axis": {"r²SCAN+rVV10": 167.6, "PBEsol": 157.6, "LDA": -66.0, "methods_agree_on_the_sign": "no"}, "the gap, in eV": {"r²SCAN+rVV10": -0.23, "PBEsol": -0.17, "LDA": -0.14, "HSE06": -0.23, "dielectric-dependent hybrid": -0.24, "methods_agree_on_the_sign": "yes"}}, "r²SCAN+rVV10_structure": {"cell_A": [[7.935, -0.006, -0.006], [-0.006, 7.935, 0.006], [-0.006, 0.006, 7.935]], "fractional_positions": {"Ba": "0.0034 0.9966 0.9997; 0.0030 0.5012 0.0012; 0.0034 0.4997 0.4966; 0.4988 0.9970 0.0012; 0.5003 0.9966 0.4966; 0.5001 0.4999 0.9999; 0.4988 0.5012 0.4970", "Nd": "0.0180 0.9820 0.4820", "Ti": "0.2557 0.2523 0.2443; 0.2551 0.2426 0.7426; 0.2557 0.7443 0.7523; 0.7574 0.2426 0.2449; 0.7596 0.2404 0.7404; 0.7477 0.7443 0.2443; 0.7574 0.7449 0.7426", "Al": "0.2501 0.7499 0.2499", "O": "0.2460 0.2483 0.0041; 0.9964 0.2427 0.2612; 0.2402 0.9986 0.2598; 0.2388 0.2427 0.5036; 0.9947 0.2500 0.7500; 0.2388 0.0036 0.7427; 0.2484 0.7516 0.0001; 0.0014 0.7598 0.2598; 0.2484 0.5001 0.2516; 0.2402 0.7598 0.4986; 0.9964 0.7612 0.7427; 0.2460 0.5041 0.7483; 0.7492 0.2508 0.0079; 0.4959 0.2483 0.2540; 0.7573 0.0036 0.2612; 0.7500 0.2500 0.5053; 0.4921 0.2508 0.7508; 0.7500 0.0053 0.7500; 0.7517 0.7540 0.0041; 0.4999 0.7516 0.2516; 0.7517 0.5041 0.2540; 0.7573 0.7612 0.5036; 0.4959 0.7540 0.7483; 0.7492 0.5079 0.7508"}}, "notes_on_the_results": {"doubts": ["In r²SCAN+rVV10, PBEsol and the LDA a field of 1 MV/cm seems to switch the cell to another polarisation or form, which may even lie slightly lower, so the permittivity between the fields includes that jump, and may not be reversible.", "In r²SCAN+rVV10, PBEsol and the LDA the cell is polar, so its permittivity may be a frozen ferroelectric's, and far from that at room temperature."]}, "run_times": ["a search with the learned potential PET-MAD, 3 runs (20 to 40 atoms): 71 to 170 s each on 16 vCPUs (AMD EPYC, Intel Xeon).", "PBEsol relaxation in VASP, 5 runs (40 atoms): 267 to 1,237 s each on 32 vCPUs (AMD EPYC, Intel Xeon).", "PBEsol forces on displaced atoms in VASP, 3 runs (40 atoms): 1,598 to 2,572 s each on 32 vCPUs (AMD EPYC, Intel Xeon).", "r²SCAN+rVV10 relaxation in VASP (40 atoms): 1,286 s on 32 vCPUs (AMD EPYC).", "PBEsol permittivity and Born charges by perturbation theory in VASP, 2 runs (40 atoms): 1,498 to 2,822 s each on 32 vCPUs (AMD EPYC, Intel Xeon).", "r²SCAN+rVV10 forces on displaced atoms in VASP, 2 runs (40 atoms): 1,043 to 1,212 s each on 32 vCPUs (AMD EPYC, Intel Xeon).", "r²SCAN+rVV10 relaxation under constant forces in VASP, 6 runs (40 atoms): 1,462 to 2,330 s each on 32 vCPUs (AMD EPYC, Intel Xeon).", "r²SCAN+rVV10 levels on a fine mesh in VASP (40 atoms): 1,272 s on 32 vCPUs (Intel Xeon).", "PBEsol relaxation under constant forces in VASP, 3 runs (40 atoms): 377 to 1,216 s each on 32 vCPUs (AMD EPYC).", "PBEsol levels on a fine mesh in VASP, 2 runs (40 atoms): 634 to 748 s each on 32 vCPUs (AMD EPYC).", "LDA relaxation in VASP (40 atoms): 447 s on 32 vCPUs (AMD EPYC).", "LDA forces on displaced atoms in VASP, 2 runs (40 atoms): 430 to 563 s each on 32 vCPUs (Intel Xeon).", "LDA permittivity and Born charges by perturbation theory in VASP (40 atoms): 1,475 s on 32 vCPUs (AMD EPYC).", "LDA relaxation under constant forces in VASP, 2 runs (40 atoms): 513 to 1,064 s each on 32 vCPUs (AMD EPYC).", "LDA levels on a fine mesh in VASP (40 atoms): 431 s on 32 vCPUs (AMD EPYC).", "HSE06 single point in VASP, 3 runs (20 to 40 atoms): 289 to 901 s each on 32 vCPUs (AMD EPYC).", "dielectric-dependent hybrid single point in VASP (40 atoms): 1,029 s on 32 vCPUs (AMD EPYC).", "PBEsol relaxation in VASP, 6 runs (20 atoms): 75 to 265 s each on 16 vCPUs (AMD EPYC, Intel Xeon).", "PBEsol forces on displaced atoms in VASP, 4 runs (20 atoms): 328 to 845 s each on 16 vCPUs (AMD EPYC).", "r²SCAN+rVV10 relaxation in VASP, 4 runs (20 atoms): 366 to 1,280 s each on 16 vCPUs (AMD EPYC).", "PBEsol permittivity and Born charges by perturbation theory in VASP, 2 runs (20 atoms): 369 to 1,120 s each on 16 vCPUs (AMD EPYC, Intel Xeon).", "r²SCAN+rVV10 forces on displaced atoms in VASP, 8 runs (20 atoms): 351 to 859 s each on 16 vCPUs (AMD EPYC).", "LDA relaxation in VASP, 3 runs (20 atoms): 174 to 432 s each on 16 vCPUs (AMD EPYC, Intel Xeon).", "LDA forces on displaced atoms in VASP, 4 runs (20 atoms): 147 to 547 s each on 16 vCPUs (AMD EPYC, Intel Xeon).", "PBEsol levels on a fine mesh in VASP, 2 runs (20 atoms): 79 to 291 s each on 16 vCPUs (AMD EPYC)."]}